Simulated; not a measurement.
{"formula": "La2Cu2O5", "space_group": "Pbam", "property": "thermal expansion", "method": {"name": "harmonic phonons by finite displacements in r²SCAN", "program": "Our DFT code for the forces and phonopy 4.13 for the interpolation, with our own scripts for the force constants and sums", "known_error": "In our tests of r²SCAN, 11 of 136 crystals with a measured structure had an imaginary mode, and in 7 crystals whose lowest mode was at 20i to 73i cm⁻¹, VASP's lay within 9 cm⁻¹ of it."}, "notes": ["Wavevectors q are in the reciprocal axes of the conventional cell.", "The remaining notes are on the crystal's structure and ground state.", "r²SCAN can choose the wrong magnetic order, or give one to a crystal that really has none."], "caution": "Some of these results are doubtful; see the notes after them.", "values": {"mean_linear_expansion_at_300_K_1e-6_per_K": null}, "structure": {"cell": {"a": 5.473, "b": 10.503, "c": 3.883}, "sites": [["La", "4g", 0.193, 0.1382, 0], ["Cu", "4h", 0.2056, 0.3945, 0.5], ["O", "2b", 0, 0, 0.5], ["O", "4g", 0.2139, 0.3964, 0], ["O", "4h", 0.0766, 0.7113, 0.5]], "relaxed_in": "r²SCAN", "starting_structure": "a measured one from the Crystallography Open Database"}, "ground_state": {"method": "r²SCAN", "program": "our DFT code", "energy_above_hull_meV_per_atom": 13, "magnetic_order": "antiferromagnetic"}, "notes_on_the_results": {"notes": ["No expansion was calculated, since the quasi-harmonic approximation needs every phonon to be real.", "There are imaginary modes at 1 of the 12 wavevectors that were calculated. The lowest calculated mode is 34i cm⁻¹ at q = (0, 0, 1/2). It has 65% of its kinetic energy on O and 35% on La. O moves furthest. So the crystal would distort at 0 K, unless zero-point motion prevents it. Heat can make such a structure stable, which harmonic phonons can't show.", "The remaining notes are on the crystal's structure and ground state.", "Without a U, the gap in r²SCAN of a compound with moments on an open d shell can be several times too narrow."]}, "run_times": {"this_property": ["Our DFT code, r²SCAN single point, 79 runs (spin-polarised): from 44 s (36 atoms, 128 k-points) to 5.0 min (72 atoms, 64 k-points) on 16 vCPUs, summing to 3.7 h.", "Our DFT code, r²SCAN single point, 28 runs (72 atoms, 64 k-points, spin-polarised): 4.6 to 7.1 min each on 16 vCPUs (AMD EPYC), summing to 2.6 h.", "Our DFT code, PBEsol+U single point, 2 runs (36 atoms, 24 k-points, spin-polarised): 20 to 26 s each on 4 vCPUs (AMD EPYC).", "Our DFT code, PBEsol+U single point (36 atoms, 90 k-points, spin-polarised): 21 s on 16 vCPUs (AMD EPYC).", "Our DFT code, PBEsol+U search for the lowest filling of the orbitals (36 atoms, 8 k-points, spin-polarised, light settings): 17 s on 4 vCPUs (AMD EPYC).", "Our DFT code, PBEsol+U relaxation (36 atoms, 24 k-points, spin-polarised, 7 steps): 25 s on 16 vCPUs (AMD EPYC).", "Our DFT code, PBEsol+U single point with band energies, 3 runs (36 atoms, 90 k-points, spin-polarised): from 27 s (bands at 7 k-points) to 45 s (bands at 58 k-points) on 16 vCPUs (AMD EPYC), summing to 1.9 min.", "Our DFT code, PBEsol+U DFPT permittivity and Born charges with their ground state (36 atoms, 48 k-points, 192-point k-mesh for the field's response in a reduced basis, spin-polarised): 10 min on 32 vCPUs (AMD EPYC).", "phonopy, phonon spectrum and thermal properties from given force constants (18 atoms): 9 s on 4 vCPUs (Intel Xeon).", "phonopy, phonon density of states from given force constants (18 atoms): 3 s on 4 vCPUs (Intel Xeon).", "Together these used 106 vCPU-hours."]}}